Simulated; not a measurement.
{"formula": "NaBiCu2O4", "space_group": "P4/nmm", "property": "effective masses", "method": {"name": "r²SCAN without spin–orbit coupling or phonons, as the bare bands' conductivity masses, averaged over each edge's carriers at 300 K", "program": "The DFT code and BoltzTraP2 26.3.1", "known_error": "We have no test on magnets, whose masses depend strongly on the functional."}, "notes": ["A carrier's mass is the harmonic mean over directions.", "The distance to the next band is the least at one k-point, among the states within 0.1 eV of the edge.", "The moments are held in their order, which a real crystal may have lost at 300 K. Another order, even of nearly the same energy, can halve or double a heavy mass.", "Values are capped at 50 mₑ. A heavier mass is only rough, and the interpolation's noise can make it far too light.", "The remaining notes are on the crystal's structure and ground state.", "r²SCAN binds monovalent Cu in oxides too weakly against divalent Cu and the metal, by about 0.1 eV for each Cu atom in our test against measurement. So it makes Cu₂O unstable against CuO and Cu, though the real one is stable.", "r²SCAN can choose the wrong magnetic order, or give one to a crystal that really has none."], "caution": "Some of these results are doubtful; see the notes after them.", "structure": {"origin_choice": 2, "cell": {"a": 7.296, "c": 4.168}, "sites": [["Na", "2a", 0.75, 0.25, 0], ["Bi", "2c", 0.25, 0.25, 0.0708], ["Cu", "4e", 0, 0, 0.5], ["O", "8i", 0.25, 0.5055, 0.3384]], "relaxed_in": "r²SCAN", "starting_structure": "a calculated one, made by putting other elements into a structure from the Materials Project or the Crystallography Open Database and relaxing it with the learned potential PET-OMat"}, "values": {"electron_mass_mₑ": 2.0, "electron_masses_by_direction_mₑ": {"in the ab plane": 1.4, "along c": 9.1}, "electron_density_of_states_mass_mₑ": 4.4, "effective_density_of_conduction_states_at_300_K_per_cm3": 2.3e+20, "distance_to_the_next_conduction_band_of_its_spin_eV": 0.0, "hole_mass_mₑ": 0.72, "hole_masses_by_direction_mₑ": {"in the ab plane": 0.48, "along c": "over 50"}, "hole_density_of_states_mass_mₑ": 2.7, "effective_density_of_valence_states_at_300_K_per_cm3": 1.1e+20, "distance_to_the_next_valence_band_of_its_spin_eV": 0.0}, "ground_state": {"method": "r²SCAN", "program": "dft", "energy_above_hull_meV_per_atom": 32, "magnetic_order": "antiferromagnetic"}, "notes_on_the_results": {"notes": ["Two bands of one spin meet at the conduction bottom, to within 5 meV.", "Holes: 0.48 mₑ in the ab plane and 340 along c, with a harmonic mean of 0.72. Their density-of-states mass, with all bands and valleys, is 2.72 mₑ. Two bands of one spin meet at the edge, to within 5 meV.", "The gap of these bands, 0.61 eV, is well under HSE06's, 2.69, but HSE06 can overstate the gaps of such compounds, so either may be the nearer.", "The magnetic cell is twice as large as the crystal's primitive cell. That folds the bands, so the next band can be the same one, brought from another wavevector.", "The remaining notes are on the crystal's structure and ground state.", "The ground state's band edges weren't searched for again with spin–orbit coupling, so its gap with that may be too wide.", "Without a U, the gap in r²SCAN of a compound with moments on an open d shell can be several times too narrow."]}, "run_times": {"this_property": ["r²SCAN single point with band energies, 9 runs (32 atoms, 5×5×5 k-mesh, spin-polarised): from 15 s (bands at 24 k-points) to 3.1 min (bands at 245 k-points) on 16 vCPUs, summing to 12 min.", "BoltzTraP2, band interpolation and Boltzmann transport (32 atoms, 12 bands, 579 irreducible k-points): 10 s on 4 vCPUs (AMD EPYC).", "Together these used 3.2 vCPU-hours."]}}